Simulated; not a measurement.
{"formula": "Bi2ScCrO6", "space_group": "P2_1/c", "property": "refractive index and optical absorption", "method": {"name": "r²SCAN+U by independent particles, moved to HSE06's gap, without excitons, local fields, phonons or spin–orbit coupling", "program": "dft", "known_error": "We have no test on magnets, and in our tests on 54 other crystals with direct gaps over 1.2 eV, it missed the refractive index measured below the gap by 3% on average."}, "notes": ["In a magnet one shift for all transitions is crude, and those within an ion's own shell, which colour many such crystals, are missing. If p, d or f levels of Bi form a band edge, spin–orbit coupling mixes them, which can brighten a weak or forbidden transition, though not one that parity forbids.", "Spin–orbit coupling, which is left out, narrows the band gap by an estimated 0.42 eV, and may move the onsets by as much. A solar cell's efficiency could be far from this one.", "The onsets share the error of HSE06's gap. In our tests on 44 magnetic insulators of 3d metals, HSE06 missed the measured gap, mostly an edge of absorption, by 0.7 eV on average, and was usually too wide.", "Coordinates of k are in the reciprocal axes of the conventional cell.", "The remaining notes are on the crystal's structure and ground state.", "In our tests on oxides, the gap in r²SCAN with a U missed measured ones by 0.5 eV on average, and was about as often too wide as too narrow.", "With spin–orbit coupling a gap in r²SCAN+U is usually too narrow, so it needn't be nearer the real one than the gap without.", "r²SCAN+U can choose the wrong magnetic order, or give one to a crystal that really has none."], "values": {"refractive_index_at_long_wavelengths": 2.45, "electronic_permittivity": 6.01, "refractive_index_at_589_nm": 2.55, "refractive_index_at_589_nm_by_polarisation": {"along b": 2.53, "nearly perpendicular to the ab plane": 2.55, "at 8° from a": 2.57}, "birefringence_at_long_wavelengths": 0.035, "birefringence_at_589_nm": 0.038, "abbe_number": 19, "onset_of_direct_absorption_at_1_per_μm_eV": 3.81, "onset_above_band_gap_eV": 0.43, "onset_of_direct_absorption_at_10_per_μm_eV": 4.02, "direct_absorption_at_589_nm_per_μm": 0, "efficiency_of_an_ideal_solar_cell_0.5_μm_thick_by_direct_absorption_percent": 0.2}, "structure": {"cell": {"a": 5.471, "b": 5.72, "c": 9.595, "beta": 124.7}, "sites": [["Bi", "4e", 0.2582, 0.0453, 0.7492], ["Sc", "2a", 0, 0, 0], ["Cr", "2d", 0.5, 0, 0.5], ["O", "4e", 0.1552, 0.0291, 0.2568], ["O", "4e", 0.2451, 0.6906, 0.0476], ["O", "4e", 0.364, 0.2029, 0.0489]], "relaxed_in": "r²SCAN+U (U = 1 eV on Cr)", "starting_structure": "a calculated one from the Alexandria database"}, "ground_state": {"method": "r²SCAN+U", "program": "dft", "energy_above_hull_meV_per_atom": 34, "magnetic_order": "antiferromagnetic"}, "notes_on_the_results": {"notes": ["Every transition is moved up by 0.83 eV, which makes the least direct gap 3.77 eV, as in HSE06. The band gap in HSE06 is 3.38 eV, and without phonons nothing is absorbed between the two.", "The transition across r²SCAN+U's least direct gap, at the zone-boundary point k = (0.5, 0.5, −0.5), is forbidden or nearly so: its Kane energy 2|p|²/m is under 0.01 eV. The first transition at that point whose mean Kane energy is 1 eV or more lies 0.40 eV higher.", "The polarisations' onsets lie close together: their spread, from where one reaches 1 per μm to where all do, is 0.06 eV.", "Up to 11 eV, the mean ε₂, smoothed, has a peak of 11 at 6.4 eV."]}, "run_times": {"this_property": ["HSE06 single point with band energies (20 atoms, 36 k-points, bands at 8 k-points, spin-polarised): 93 s on 16 vCPUs (AMD EPYC).", "r²SCAN+U single point with independent-particle optics, 2 runs (20 atoms, 150 k-points, spin-polarised): 66 s (1 k-point for the optics, 51 empty bands) and 27 min (76 empty bands) on 16 vCPUs (AMD EPYC).", "Together these used 7.9 vCPU-hours."]}}